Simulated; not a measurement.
{"step": "H in the N vacancy → the vacancy + H on a nearby anion, in a cell of charge +2", "site": "a vacancy of N", "place": "4.3 Å into the amorphous Si₂N₂O from interface 1, Si(001) under Si₂N₂O", "stack": "Si₂N₂O on Si(001)", "series": ["the reactions of one N vacancy (at N153, a vacancy of N) in a stack of Si₂N₂O on Si(001), by the reagent", "the step H in the N vacancy → the vacancy + H on a nearby anion, in a cell of charge +2, at the N vacancy of amorphous Si₂N₂O in a stack of Si₂N₂O on Si(001), by its depth at interface 1, Si(001) under Si₂N₂O"], "model": "The clean cell has 244 atoms and is 11.5 × 11.5 Å in the plane. It repeats 18 Å of Si and 10 Å of amorphous Si₂N₂O, with no vacuum. In the plane the Si has r²SCAN's lattice constant (a = 5.444 Å). The film is one small, fully bonded network of about 2.9 g/cm³, which stands in for the glass. The channel's atoms with one, two and three bonds to O or N number 2, 6 and 1 at interface 1, and 2, 6 and 1 at interface 2. The cell is one of 48 networks that were annealed by switching bonds under a model of springs, with eight H atoms on chosen sorts of site. The learned potential PET-MAD relaxed the lowest, and r²SCAN chose among eight for a low energy, a clean gap, a small field in the channel and a usual density. The first choice broke bonds as it aged, and this is a later one. The cell was aged until 47 anneals and pushes with PET-MAD proposed nothing that r²SCAN put 0.01 eV lower. r²SCAN then relaxed its atoms and its period. A real interface has many local structures, and this is only one.", "method": "Plane-wave PAW DFT in our DFT code, with waves that fade out about a cutoff of 510 eV and end at 561, the one k-point (¼, ¼, ¼) and 0.01 eV of Gaussian smearing. A model of springs sketched routes for this step, with its possible partners and the sides from which they meet. A learned potential followed those, and proposed 4 routes. The meta-GGA r²SCAN took a single point at each one's top, and relaxed the ends of the lowest 3, with all atoms free in a fixed lattice. It ran a climbing-image nudged elastic band of five inner images on 1 of them. The values in the screened hybrid HSE06 and the double range-separated hybrid HISS are single points on r²SCAN's structures. A charge's periodic images are removed by this study's own solution of Komsa and Pasquarello's model for layered dielectrics. A band edge is the bulk's in the same functional, lined up by the potential in its layer. Every functional's start, top and end were solved with a search for lower electronic states. This is one step at one site of one model, and another mechanism can be lower. The energies have no vibrations, tunnelling or temperature.", "known_errors": "Against 10 measured activation energies of H₂'s reaction with dangling bonds and of the H's loss, with zero-point terms, HSE06 was 0.35 eV off on average (16% of their size). That missed our marks, but beat predicting no change between like cases. The others' mean misses were: HISS 0.36 eV (17%), r²SCAN 0.39 eV (18%). At the Si and Ge of a channel, its barriers counted from H₂ in the gas were on average 0.33 eV too low (21%), and its energies to free an H atom 0.48 eV too high (18%). Some of the measured barriers count from H₂ dissolved in the oxide, which could move that first error by 0.1 eV (6%) either way. Those are all in Si, SiGe, SiC or SiO₂, and no other material's, passivant's or step's energy was checked. In 162 cases drawn at random, a wider search from another seed found a top over 0.1 eV lower in r²SCAN for 11, by up to 1.05 eV (65% of its barrier). In 124 cases, VASP's r²SCAN barrier on the same structures differed by 0.01 eV on average (0.9%).", "notes": ["The hybrids' values are single points on r²SCAN's path.", "In HSE06, HISS and r²SCAN the start has two holes in the stack's own bands, or on atoms further from the site. Its energy then may depend on this thin cell, so no barrier or reaction energy uses it.", "In HSE06, HISS and r²SCAN the top has a hole in the stack's own bands, or on atoms further from the site. Its energy then may depend on this thin cell, so no barrier or reaction energy uses it."], "conventions": "The reaction energy is the end's less the start's. Each is this route's own local minimum, with the reactants or the products side by side, and their lowest form can lie well under it. Atoms keep their numbers in the clean stack, but for added ones and the site's own H, which follow those, and z runs across the layers. Each near atom is given in one periodic image, so a bond may cross the cell's edge. An IAO charge is an atom's charge in our DFT code's intrinsic atomic orbitals. This thin cell's gap is wider than the bulk's, so it can hold a carrier on atoms that it would leave in a thick layer.", "bonds_in_r²SCAN": {"broken": ["Si212–H245"], "formed": ["N140–H245"]}, "paths": {"r²SCAN": {"note": "These energies are of the electronic state that the band followed. With the atoms unmoved, the search for lower states lowered the top by 0.19 eV. Only the start, top and end were searched.", "distance_along_it_angstrom": [0.0, 0.15, 0.79, 1.35, 1.77, 2.37, 3.02], "uncorrected_energy_eV": [0.0, 0.01, 0.47, 1.66, 2.63, 1.38, 0.79], "lengths_angstrom": {"N140–H245": [2.6, 2.57, 2.15, 1.72, 1.29, 1.02, 1.02], "Si191–H245": [2.28, 2.25, 1.93, 1.84, 1.9, 2.21, 2.49], "Si212–H245": [1.48, 1.48, 1.44, 1.44, 1.66, 2.08, 2.42]}}}, "hydrogen's_vibrations_in_r²SCAN": {"moving_atoms_with_all_others_held": ["H245"], "harmonic_modes_per_cm": {"start": [916, 1001, 2183], "top": ["1562i", 1057, 1507], "end": [1003, 1076, 3038]}, "zero_point_energy_to_add_eV": {"barrier": {"H": -0.095, "D": -0.067}, "reverse_barrier": {"H": -0.158, "D": -0.112}, "reaction_energy": {"H": 0.063, "D": 0.045}}}, "electrons_in_HSE06": {"gap of Si, eV": 1.13, "start": {"iao_charges": {"H245": -0.19, "Si191": 1.07, "Si195": 1.14, "Si212": 1.27, "N140": -1.12}}, "top": {"iao_charges": {"H245": 0.15, "Si191": 1.07, "Si195": 1.15, "Si212": 1.16, "N140": -1.0}, "hirshfeld_spins": {"Si212": -0.29, "N143": -0.13, "N140": -0.12, "H245": -0.09}}, "end": {"iao_charges": {"H245": 0.3, "Si191": 1.05, "Si195": 1.16, "Si212": 1.49, "N140": -0.96}, "localised orbitals over the valence edge of Si": [{"eV": 0.88, "spin": "both", "filling": 0.0, "largest_shares": {"Si212": 0.37, "N162": 0.07, "Si191": 0.07, "N125": 0.06}}]}}, "ends_in_r²SCAN": {"start": [{"atom": "H245", "bonds_angstrom": {"Si212": 1.477}}, {"atom": "Si191", "bonds_angstrom": {"N166": 1.73, "N140": 1.756, "N155": 1.761, "Si195": 2.321}, "bond_angles_degrees": [89.1, 91.0, 98.6, 112.6, 115.1, 146.6]}, {"atom": "Si195", "bonds_angstrom": {"N121": 1.735, "N151": 1.74, "N158": 1.743, "Si191": 2.321}, "bond_angles_degrees": [83.4, 101.0, 109.7, 112.6, 119.5, 131.9]}, {"atom": "Si212", "bonds_angstrom": {"H245": 1.477, "N143": 1.712, "N162": 1.726, "N125": 1.797}, "bond_angles_degrees": [100.6, 103.5, 106.2, 109.4, 117.3, 118.4]}, {"atom": "N140", "bonds_angstrom": {"Si185": 1.697, "Si211": 1.736, "Si191": 1.756}, "bond_angles_degrees": [89.4, 91.0, 121.8]}], "end": [{"atom": "H245", "bonds_angstrom": {"N140": 1.025}}, {"atom": "Si191", "bonds_angstrom": {"N166": 1.716, "N155": 1.738, "N140": 1.809, "Si195": 2.328}, "bond_angles_degrees": [86.8, 88.7, 102.2, 111.5, 117.2, 145.7]}, {"atom": "Si195", "bonds_angstrom": {"N151": 1.72, "N121": 1.733, "N158": 1.734, "Si191": 2.328}, "bond_angles_degrees": [78.9, 102.4, 107.6, 115.5, 119.1, 133.7]}, {"atom": "Si212", "bonds_angstrom": {"N162": 1.643, "N143": 1.666, "N125": 1.719}, "bond_angles_degrees": [112.9, 121.9, 124.9]}, {"atom": "N140", "bonds_angstrom": {"H245": 1.025, "Si185": 1.778, "Si191": 1.809, "Si211": 1.812}, "bond_angles_degrees": [88.7, 90.5, 115.1, 115.5, 120.3, 121.2]}]}, "near_atoms_in_r²SCAN_angstrom": {"start": {"H245": [-0.62, 1.26, 0.46], "N140": [-0.02, -0.84, -0.94], "Si212": [0.48, 0.83, 1.35], "Si191": [-0.04, 0.75, -1.69], "N143": [0.31, -0.84, 1.69], "Si211": [-1.75, -0.89, -1.04], "N129": [-2.35, -0.7, 0.63], "N125": [2.0, 1.4, 0.57], "Si209": [-1.31, -1.44, 1.79], "N155": [-1.76, 0.55, -2.0], "Si185": [0.97, -1.44, -2.18], "Si179": [0.68, -2.51, 1.47], "N166": [0.94, 0.19, -2.99], "N162": [0.02, 1.6, 2.83], "N126": [-0.99, -2.96, 1.05], "Si195": [-0.02, 3.05, -1.36], "N167": [1.95, -3.04, 0.51], "O220": [2.56, -1.76, -2.01], "Si206": [2.68, 2.49, -0.79], "N161": [-2.32, -2.31, -1.89], "N146": [0.2, -2.83, -2.8], "Si192": [-1.7, 1.97, 3.1], "N151": [-0.58, 4.04, -0.04], "N158": [-1.12, 3.05, -2.71], "Si216": [-2.07, 1.65, -3.23], "N121": [1.59, 3.65, -1.56], "N160": [-2.26, 3.12, 1.92]}, "top, those over 0.1 Å from the start": {"H245": [0.0, 0.0, 0.0], "Si211": [-1.85, -0.89, -1.07], "N162": [0.0, 1.66, 2.71]}, "end, those over 0.1 Å from the start": {"H245": [0.35, -0.97, -0.03], "Si212": [0.77, 0.76, 1.6], "Si211": [-1.85, -0.88, -1.08], "Si185": [0.98, -1.43, -2.31], "Si179": [0.65, -2.61, 1.52], "N162": [-0.01, 1.65, 2.74]}}, "run_times": ["r²SCAN relaxation in our DFT code (244 atoms): 43 s on 16 vCPUs (AMD EPYC).", "r²SCAN single point with a search for lower states in our DFT code (244 atoms): 87 s on 16 vCPUs (AMD EPYC).", "sketches of the reaction's routes from a model of springs: 3 s on 2 vCPUs (AMD EPYC).", "searches for saddles and their ends with a learned potential, and not DFT (244 atoms): 121 s on one shared H100.", "r²SCAN single point in our DFT code, 4 runs (244 atoms): 58 to 108 s each on 16 vCPUs (AMD EPYC 9755, Intel Xeon 6975P-C).", "r²SCAN relaxation of a reaction's end in our DFT code, 6 runs (244 atoms): 56 to 200 s each on 16 vCPUs (AMD EPYC, Intel Xeon).", "r²SCAN elastic band in our DFT code (244 atoms): 3,081 s on 16 vCPUs (Intel Xeon).", "r²SCAN single point with a search for lower states in our DFT code, 3 runs (244 atoms): 10 to 32 s each on one H100.", "HSE06 single point with a search for lower states in our DFT code, 4 runs (244 atoms): 29 to 90 s each on one H100.", "HISS single point with a search for lower states in our DFT code, 4 runs (244 atoms): 45 to 110 s each on one H100.", "r²SCAN displacements of hydrogen in our DFT code, 3 runs (244 atoms): 122 to 372 s each on 16 vCPUs (AMD EPYC 9R45, Intel Xeon)."]}